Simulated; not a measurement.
{"formula": "FeRhIrAl", "space_group": "F-43m", "property": "plasma frequency and Fermi velocity", "method": {"name": "r²SCAN", "program": "The DFT code and BoltzTraP2 26.3.1", "known_error": "In our tests on 28 metals, its plasma frequencies missed the measured ones by 13% in the median and were mostly too high, most of all in the magnets Fe and FeSn, at 1.7 and 2.6 times the measured."}, "notes": ["BoltzTraP2 interpolated the bands from 145 irreducible k-points. The sums over the Fermi surface are at 300 K, without spin–orbit coupling. The plasma frequency is Drude's, unscreened. All electrons are taken to have one mean free path λ, which isn't calculated. Correlations that make electrons heavier are left out.", "These are the figures of the magnetic order that is given, and can change much with that order.", "The remaining notes are on the crystal's structure and ground state.", "r²SCAN puts the magnetic metals Cr, Fe and Co too low in energy beside many of their compounds, so one that has been made can seem unstable, most of all where that element is among its competing phases.", "r²SCAN can give a metal moments that are too large, or that the real one lacks, and can choose the wrong order."], "values": {"plasma_frequency_eV": 4.6, "rms_fermi_velocity_1e5_m_per_s": 4.51, "resistivity_times_mean_free_path_1e-16_ohm_m2": 16.0, "spin_polarisation_of_current_percent": 84}, "structure": {"cell": {"a": 5.991}, "sites": [["Fe", "4a", 0, 0, 0], ["Rh", "4c", 0.25, 0.25, 0.25], ["Ir", "4d", 0.75, 0.75, 0.75], ["Al", "4b", 0.5, 0.5, 0.5]], "relaxed_in": "r²SCAN", "starting_structure": "a calculated one from the Alexandria database"}, "ground_state": {"method": "r²SCAN", "program": "dft", "energy_above_hull_meV_per_atom": 3, "magnetic_order": "ferromagnetic"}, "notes_on_the_results": {"notes": ["The mean plasma frequency is 4.40 eV for the majority spin and 1.32 eV for the minority spin, which add in squares. In these sums the two spins have 0.13 and 0.41 states per eV and atom, with root-mean-square velocities of 8.86 and 1.48 × 10⁵ m/s. With one relaxation time, the current's spin polarisation is 84%, in favour of the majority spin."]}, "run_times": {"this_property": ["r²SCAN single point with band energies, 3 runs (4 atoms, 16×16×16 k-mesh, spin-polarised): from 20 s (bands at 56 k-points) to 42 s (bands at 320 k-points) on 4 vCPUs (AMD EPYC), summing to 83 s.", "BoltzTraP2, band interpolation and Boltzmann transport, 2 runs (4 atoms, 6 bands): 19 s (56 irreducible k-points) and 23 s (145 irreducible k-points) on 4 vCPUs (AMD EPYC).", "Together these used 8.3 vCPU-minutes."]}}